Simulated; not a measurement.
{"formula": "La2Au3ZnSn4", "space_group": "P-4m2", "property": "relaxed structure and formation energy", "method": {"name": "r²SCAN", "program": "our DFT code", "known_error": "On alloys and other crystals with few anions or none in our tests, it missed measured formation enthalpies by 0.05 eV per atom and volumes by 1.5% on average. Its competing phases and elements may have used any of our builds. Put on one zero, their energies agreed within 0.13 meV per atom in nine of ten, but about one magnetic run in fifty ended in another state."}, "notes": ["A learned potential took the relaxation's first steps, and DFT finished it. No distortion of lower symmetry was looked for, except any that an order of spins or orbitals brings, so the crystal may be unstable against one.", "The values with spin–orbit coupling rest on a further run, with no atom moved. All the others leave it out. In our tests on six compounds, our DFT code and VASP differed by 0.01 eV per atom on average in the coupling's effect on the formation energy.", "The hull is built from a list of measured and predicted phases of these elements, in the same method. Most of those were relaxed by a learned potential and then loosely by DFT, which in a few left the potential's cell as it was.", "In our tests the cohesive energies of 22 transition metals missed by 0.4 eV per atom on average, and a compound carries its elements' errors in proportion.", "The states at the Fermi level are averaged over about 0.1 eV.", "A label such as Au1 counts that element's sites, in the structure's order.", "Our list of phases has no other structure of this formula, so none was compared.", "r²SCAN puts grey tin, the reference for Sn, about 0.1 eV per atom too far below white tin, the metal (against the real difference in Mehl et al., arXiv:2010.07168). So a metal's formation energy can be about 0.1 eV too high for each Sn atom, as our fit to measured intermetallics also finds, with a wide scatter. That changes its energy above the hull only where elemental Sn is a competing phase."], "values": {"formation_energy_eV_per_atom": -0.628, "energy_above_hull_meV_per_atom": 10, "cohesive_energy_eV_per_atom": 3.89, "band_gap_eV": 0.0, "states_at_fermi_level_per_eV_per_atom": 0.28, "unenhanced_sommerfeld_coefficient_mJ_per_K2_per_mol_of_atoms": 0.66, "density_g_per_cm3": 9.69, "volume_Å3_per_atom": 24.15, "magnetic_order": "none", "formation_energy_with_spin_orbit_eV_per_atom": -0.642, "band_gap_with_spin_orbit_eV": 0.0, "states_at_fermi_level_with_spin_orbit_per_eV_per_atom": 0.27, "dimensions_of_bonding": 3, "is_polar": false, "nearest_neighbours_Å": {"Au–Sn": 2.64, "Zn–Sn": 2.73, "La–Sn": 3.47}, "neighbours": {"La": "8 Sn (4 at 3.47 and 4 at 3.79 Å), 6 Au (4 at 3.52 and 2 at 3.57 Å) and 2 Zn at 3.57 Å [1 more Sn at 4.24 Å]", "Au1": "4 Sn at 2.73 Å, 4 Zn at 3.24 Å and 4 La at 3.57 Å", "Au2": "5 Sn (1 at 2.64 and 4 at 2.81 Å) and 4 La at 3.52 Å", "Zn": "4 Sn at 2.73 Å, 4 Au at 3.24 Å and 4 La at 3.57 Å", "Sn1 and Sn2": "4 Au at 2.81 Å, 4 Sn at 3.24 Å and 4 La at 3.79 Å [distorted cuboctahedron]", "Sn3": "3 Au (1 at 2.64 and 2 at 2.73 Å), 2 Zn at 2.73 Å and 4 La at 3.47 Å"}, "lowest_mixture_of_other_formulas": [{"formula": "La2Au3Sn6", "space_group": "Cmcm", "share_of_atoms": 0.53, "formation_energy_eV_per_atom": -0.574, "structure_is_by_analogy": true}, {"formula": "LaAuSn", "space_group": "P6_3mc", "share_of_atoms": 0.222, "formation_energy_eV_per_atom": -0.956, "structure_is_from": "the Materials Project"}, {"formula": "LaAu4Zn9", "space_group": "I4/mcm", "share_of_atoms": 0.156, "formation_energy_eV_per_atom": -0.386, "structure_is_by_analogy": true}, {"formula": "LaAu2Sn2", "space_group": "P2_1/m", "share_of_atoms": 0.093, "formation_energy_eV_per_atom": -0.669, "structure_is_from": "our own calculations"}], "energy_above_that_mixture_meV_per_atom": 10}, "structure": {"cell": {"a": 4.575, "c": 11.535}, "sites": [["La", "2g", 0, 0.5, 0.2377], ["Au", "1a", 0, 0, 0], ["Au", "2g", 0, 0.5, 0.6412], ["Zn", "1b", 0.5, 0.5, 0], ["Sn", "1c", 0.5, 0.5, 0.5], ["Sn", "1d", 0, 0, 0.5], ["Sn", "2g", 0, 0.5, 0.8701]], "relaxed_in": "r²SCAN", "before_relaxation": {"source": "a calculated one from the Alexandria database", "space_group": "P-4m2", "cell": {"a": 4.626, "c": 11.549}, "sites": [["La", "2g", 0, 0.5, 0.2351], ["Au", "1a", 0, 0, 0], ["Au", "2g", 0, 0.5, 0.6411], ["Zn", "1b", 0.5, 0.5, 0], ["Sn", "1c", 0.5, 0.5, 0.5], ["Sn", "1d", 0, 0, 0.5], ["Sn", "2g", 0, 0.5, 0.8707]]}}, "notes_on_the_results": {"notes": ["The formation energy is relative to double hcp La, fcc Au, hcp Zn and grey Sn.", "No lower state came from starting with parallel spins."]}, "run_times": {"relaxation_and_ground_state": ["The learned potential PET-MAD, first guess at the structure, which DFT may not use (10 atoms): 13 s on 4 vCPUs (AMD EPYC).", "Our DFT code, r²SCAN single point, 5 runs (10 atoms): from 10 s (128 k-points, light settings) to 27 s (384 k-points) on 4 vCPUs (AMD EPYC), summing to 93 s.", "Our DFT code, r²SCAN relaxation (10 atoms, 192 k-points, 5 steps): 11 s on 16 vCPUs (AMD EPYC).", "Our DFT code, r²SCAN single point with band energies (10 atoms, 196 k-points, bands at 101 k-points): 15 s on 16 vCPUs (AMD EPYC).", "Our DFT code, r²SCAN single point with density of states (10 atoms, 147 k-points, 1,176-point k-mesh for the density of states): 16 s on 16 vCPUs (AMD EPYC).", "Our DFT code, r²SCAN+SOC single point with density of states (10 atoms, 147 k-points, 1,176-point k-mesh for the density of states): 36 s on 16 vCPUs (AMD EPYC).", "Together these used 28 vCPU-minutes."]}}